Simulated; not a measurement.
{"formula": "BaCuO2Br", "space_group": "Cmcm", "property": "electric field gradients and quadrupole couplings", "method": {"name": "r²SCAN", "program": "dft", "known_error": "In our tests on 74 crystals, 83 quadrupole couplings of various elements lay typically 10% from the measured ones, and within 25% four times in five, though small ones can be far off."}, "notes": ["The gradients are for atoms at rest. Vzz is the tensor's principal value of largest size. A coupling is the size of eQVzz/h, for the isotope's tabulated quadrupole moment Q (Stone, IAEA, INDC(NDS)-0833, 2021).", "The remaining notes are on the crystal's structure and ground state.", "In our tests on oxides and fluorides of Cu or Ag that is beyond divalent, the gap in r²SCAN was typically 45 to 65% narrower than HSE06's, which may itself be too wide."], "values": {"sites": {"Ba": {"Vzz_1e21_V_per_m2": -2.61, "asymmetry": 0.5, "isotope": "137Ba", "quadrupole_coupling_size_MHz": 14.9, "highest_NQR_line_MHz": 7.75}, "Cu": {"Vzz_1e21_V_per_m2": -13.5, "asymmetry": 0.13, "Vzz_axis": "along b", "isotope": "63Cu", "quadrupole_coupling_size_MHz": 71.7, "highest_NQR_line_MHz": 36.0}, "O": {"Vzz_1e21_V_per_m2": -11.4, "asymmetry": 0.08, "isotope": "17O", "quadrupole_coupling_size_MHz": 7.06, "highest_NQR_line_MHz": 2.12}, "Br": {"Vzz_1e21_V_per_m2": 2.25, "asymmetry": 0.03, "isotope": "79Br", "quadrupole_coupling_size_MHz": 16.8, "highest_NQR_line_MHz": 8.42}}}, "structure": {"cell": {"a": 5.785, "b": 14.116, "c": 5.366}, "sites": [["Ba", "4c", 0, 0.1216, 0.25], ["Cu", "4c", 0, 0.4953, 0.25], ["O", "8e", 0.2874, 0, 0], ["Br", "4c", 0, 0.7415, 0.25]], "relaxed_in": "r²SCAN", "starting_structure": "a guess, made by putting other elements into another crystal's structure, and relaxing or resizing it with learned potentials"}, "ground_state": {"method": "r²SCAN", "program": "dft", "energy_above_hull_meV_per_atom": 0, "magnetic_order": "none"}, "notes_on_the_results": {"notes": ["By Löwdin's projections, Cu's d orbitals hold 9.13 electrons, and dxy + dx²−y² − (dxz + dyz)/2 − dz² is −0.72, with z along the axis of Vzz. These counts move charge from anions to cations, so they compare only between sites with like neighbours, and to about 0.03 electron. A positive imbalance makes Vzz more positive, but uneven p orbitals, which aren't counted, often outweigh it."]}, "run_times": {"this_property": ["r²SCAN single point with electric field gradients (10 atoms, 200 k-points): 12 s on 4 vCPUs (Intel Xeon).", "r²SCAN single point (10 atoms, 200 k-points): 16 s on 4 vCPUs (Intel Xeon).", "Together these used 1.9 vCPU-minutes."]}}